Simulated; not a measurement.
{"fragment": "Cu(P(CH3)3)(acac)", "formula": "CuPC8H16O2", "covered_by": "Cu*, 40 in the cell, or 21.9 a nm²", "abbreviations": {"acac": "acetylacetonate, C5H7O2"}, "face": "θ-CuAl₂(001)", "about": "Part of a network of reactions for the thermal atomic layer deposition of CuAl2 on itself. The slab was cut from the crystal at rev-vdW-DF2's lattice (a = 6.044, c = 4.870 Å), and is 7.1 Å thick, with its lowest 55% of atoms held and Al outermost. In rev-vdW-DF2 it had the lowest surface energy of 29 endings of 9 low-index faces that aren't polar, each in its smallest cell, at chemical potentials midway between those of the film's equilibria with its two neighbouring solids. In rev-vdW-DF2's tests of this slab with Cl, CO and an adatom, a finer k-mesh than the energies' moved an energy of adsorption by up to 0.07 eV (5.8%), a wider cell (where the site was the same) by 0.02 eV (1.8%), and more held layers by 0.10 eV (8.0%), where the percentages are of those energies' mean size. The film is taken to be this form of the crystal, though it may grow in another, or be amorphous.", "method": "Plane-wave PAW DFT in our DFT code. rev-vdW-DF2 made the structures and vibrations, from starts that learned potentials proposed, and r²SCAN+rVV10, optB88-vdW and RPBE are single points on those structures. optB88-vdW is close kin to rev-vdW-DF2, so their agreement shows little. RPBE has no dispersion, so it binds large fragments too weakly, to the slab and to each other. A star marks what is adsorbed. Energies are electronic, with no zero-point energy unless they say so. PET-MAD ran with D3 dispersion. The slab is Al80Cu30, with its lowest 60 atoms held, in a cell of 1.83 nm² by 27.5 Å, with a dipole correction. Its k-mesh is 2×2 shifted for structures and 3×3 for energies, which are extrapolated from a Gaussian smearing of 0.2 eV. Each energy had a search for lower electronic states. rev-vdW-DF2's also tested for a magnet, and the other methods have spin only where it found one. In a bond or a structure the slab's atoms are marked (s) and the layer's (l), and z is from the slab's highest atom under the layer alone. Atoms count as bonded within 1.22 times the sum of their covalent radii plus 0.1 Å, and hollows of different stacking aren't told apart. Wavenumbers are with the slab held still, so by the reduced mass the stretch of a bond to one of its atoms is too low, by up to about half where that atom is much the lighter. The layer is held still too, so the stretch of a heavy atom's bond to one of its light atoms can be several times too low. The layer serves as the surface. Its atoms stay near their places in the lowest arrangement found in which all touch the slab, and none of the slab's moves by over about 1.8 Å. Each energy is taken against that layer alone. Whatever the equation names is added to the whole layer. Whether such a layer would form, or last at a process's temperature, isn't tested here.", "the_layer_alone_in_rev-vdW-DF2": {"copies_by_their_bonds": {"Cu to 1 Al": 15, "Cu to 4 Al": 12, "Cu to 6 Al and 2 Cu": 3, "Cu to 2 Al": 3, "Cu to 3 Al and 1 Cu": 2, "Cu to 3 Al": 2, "Cu to 7 Al and 2 Cu": 1, "Cu to 6 Al and 1 Cu": 1, "Cu to 6 Al": 1}, "contacts_of_bonding_length_between_copies": {"Cu–Cu": 100}, "it_rebuilds_the_face": "It moves atoms of the slab by up to about 1.6 Å."}, "known_errors": ["Against 9 binding energies of H, O and small molecules on Ru, Rh and Ir, derived from measurements, the mean absolute error was 0.33 eV (29% of the mean size) in rev-vdW-DF2, 0.49 (43%) in r²SCAN+rVV10, 0.33 (29%) in optB88-vdW and 0.29 (25%) in RPBE. In rev-vdW-DF2, all of them were too strong. RPBE's error is mostly that of NH₃ and two alkanes, which it binds too weakly or not at all. In rev-vdW-DF2, 7 differences between them of over 0.2 eV (0.61 on average) were 25% off, and 100% had the right sign. So rev-vdW-DF2 missed our pass mark (0.2 eV and 25%, with differences under 50% off and 85% right in sign). Trends between faces are barely tested. No measured case had a halogen, a precursor or a large ligand, or was on Mo or a compound.", "In all 26 whole reactions that were checked against tabulated enthalpies (of metal halides, carbonyls and RuO₄), all four methods put the way from the gaseous precursor to the film too far uphill, by a mean 1.6 to 1.9 eV a molecule (47% to 57% of the mean size). Their spread doesn't show this error, and how it's shared among the steps is unknown.", "That check is of clean faces. Among spectators only two values were checked, water's binding among O on Ru and CO's barrier to burning among O on Rh (with 0.44 of a layer, against the measured 0.5), and the mean absolute error was 0.18 eV (20% of the mean size) in rev-vdW-DF2, 0.33 (37%) in r²SCAN+rVV10, 0.18 (21%) in optB88-vdW and 0.27 (30%) in RPBE. These are too few for a pass.", "A lower arrangement may exist. A fragment that is no step's reactant has seldom had such a start.", "Of 161 random states and tops on covered faces, a search twice as long from another seed found one lower by over 0.1 eV for 29 (18%), by 1.12 eV at most, and only a higher one for 25. It found one for 1 of the 2 that had none.", "In 14 random cases with no spin in the narrower cells, VASP's r²SCAN+rVV10 gave the saddles' heights over their two ends within 0.008 eV of this program's on average (1.0% of their mean size), and 0.04 eV at worst."], "search": "The learned potential PET-MAD relaxed 112 starts, and then 96 changes to the lowest. The starts brought the free molecule down onto the layer, and as that could bond its centre to the surface, 72 more were docked. Another learned potential relaxed the lowest again, with more starts. DFT relaxed 4 of the proposed structures.", "reaction": "Cu(P(CH3)3)(acac)(g) → Cu(P(CH3)3)(acac)*", "its_energy_eV": {"covered": {"rev-vdW-DF2": -2.82, "r²SCAN+rVV10": -3.6, "optB88-vdW": -2.95, "RPBE": -0.53, "range": "3.07 eV, 124% of their mean size (0.78 eV without RPBE)", "signs": "agree"}, "clean": {"rev-vdW-DF2": -3.72, "r²SCAN+rVV10": -3.98, "optB88-vdW": -3.98, "RPBE": -1.76}}, "rise_from_the_clean_face_eV": {"rev-vdW-DF2": 0.9, "r²SCAN+rVV10": 0.37, "optB88-vdW": 1.03, "RPBE": 1.23, "range": "0.86 eV, 97% of their mean size (0.66 eV without RPBE)", "signs": "agree"}, "in_rev-vdW-DF2": {"bonded": "Cu to 4 Cu; O to 1 Cu (×2); C to 1 Cu", "bonded_on_the_clean_face": "Cu to 3 Al; O to 1 Al; C to 1 Al; O to 2 Al", "bonds_to_the_slab_Å": {"Cu1–Cu(l)": [2.41, 2.56, 2.59, 2.71], "O7–Cu(l)": [2.05], "C8–Cu(l)": [2.17], "O15–Cu(l)": [2.06]}, "own_bonds_Å": {"C2–C6": 1.51, "C6–O7": 1.27, "C6–C8": 1.44, "C8–C10": 1.44, "C10–C11": 1.5, "C10–O15": 1.28, "Cu1–P20": 2.24, "C16–P20": 1.83, "P20–C21": 1.83, "P20–C25": 1.83}, "bader_charge_e": -0.29, "bader_charges_e": {"Cu1": 0.24, "C2": -0.0, "C6": 0.8, "O7": -1.16, "C8": -0.17, "C10": 0.77, "C11": -0.0, "O15": -1.16, "C16": -0.52, "P20": 1.58, "C21": -0.54, "C25": -0.53}, "work_function_eV": {"the_layer_alone": 4.73, "with_it": 3.73}, "wavenumbers_cm-1": "34 47 53 66 74 85 89 96 106 108 114 121 129 144 152 157 187 190 208 214 221 239 246 250 280 332 356 404 500 522 586 626 649 711 715 768 798 823 827 886 904 930 933 937 974 997 997 1001 1178 1201 1261 1264 1283 1338 1339 1362 1389 1395 1399 1401 1407 1408 1410 1418 1422 1430 1446 1470 2921 2923 2929 2935 2942 2972 2980 3003 3011 3023 3026 3032 3035 3038 3046 3053", "structure_Å": "Cu1 0.00 0.00 2.98; C2 -4.74 0.70 4.97; H3 -4.49 1.10 5.97; H4 -5.04 1.55 4.34; H5 -5.59 0.00 5.07; C6 -3.50 0.04 4.41; O7 -2.56 0.80 4.01; C8 -3.44 -1.40 4.44; H9 -4.25 -1.87 5.00; C10 -2.30 -2.26 4.23; C11 -2.43 -3.70 4.63; H12 -1.74 -3.89 5.47; H13 -2.11 -4.35 3.80; H14 -3.45 -3.98 4.92; O15 -1.17 -1.88 3.76; C16 -0.22 -0.08 6.38; H17 0.09 -1.13 6.34; H18 -1.31 -0.03 6.28; H19 0.08 0.36 7.35; P20 0.55 0.83 4.98; C21 0.07 2.57 5.29; H22 0.34 2.88 6.31; H23 -1.02 2.67 5.14; H24 0.58 3.22 4.56; C25 2.33 0.83 5.45; H26 2.89 1.44 4.73; H27 2.72 -0.20 5.40; H28 2.47 1.23 6.47; Cu(l) 1.97 0.95 1.67; Cu(l) -0.44 1.80 1.18; Cu(l) 0.17 -0.76 0.70; Cu(l) 2.19 -1.44 2.31; Cu(l) -2.66 2.20 2.51; Cu(l) -4.34 -1.71 2.49; Cu(l) 0.09 -2.81 2.42"}, "doubts": ["Some of these results are doubtful; see the notes after them."], "notes_on_the_results": {"doubts": ["Cu(P(CH3)3)(acac)* moves distant atoms of the slab or the layer by up to 0.8 Å, so its energy may include a change of the face itself.", "Cu(P(CH3)3)(acac)* is 0.21 eV higher in rev-vdW-DF2 in the lowest pose found with no bond past the usual limit.", "In rev-vdW-DF2 1 of 4 starts of Cu(P(CH3)3)(acac)* didn't stay as they were. The lowest of those became Cu(P(CH3)3)* + acac*, 0.25 eV below the given state, which may be short-lived.", "On PET-MAD 42 of 112 starts of Cu(P(CH3)3)(acac)* broke up, so it may split as it lands. Its state is only the lowest that stayed whole.", "The layer itself may not last. In rev-vdW-DF2 a structure of it in which one of the slab's atoms left its site lay 0.98 eV lower, and was set aside."]}, "run_times": ["a search for a fragment's layers with the learned potential PET-MAD (153 atoms): 6,309 s on 16 vCPUs (AMD EPYC).", "anneals by molecular dynamics, and relaxations with a learned potential, and not DFT (150 atoms): 49 s on one shared H100.", "relaxations with a learned potential, and not DFT, 2 runs (150 to 178 atoms): 2 to 71 s each on one shared H100.", "rev-vdW-DF2 relaxation of a slab in our DFT code, 9 runs (150 to 178 atoms): 190 to 2,679 s each on 16 vCPUs (AMD EPYC, Intel Xeon).", "a run of our DFT code that needed more memory, 4 runs (150 to 178 atoms): 252 to 640 s each on 16 vCPUs (AMD EPYC, Intel Xeon).", "rev-vdW-DF2 single point on a slab in our DFT code, with a search for lower electronic states, 4 runs (150 to 178 atoms): 165 to 579 s each on 32 vCPUs (AMD EPYC, Intel Xeon).", "a search for a fragment's poses with the learned potential PET-MAD (178 atoms): 5,421 s on 16 vCPUs (Intel Xeon).", "r²SCAN+rVV10 single point on a slab in our DFT code, with a search for lower electronic states, 3 runs (150 to 178 atoms): 293 to 415 s each on 16 vCPUs (AMD EPYC, Intel Xeon).", "optB88-vdW single point on a slab in our DFT code, with a search for lower electronic states, 3 runs (150 to 178 atoms): 101 to 180 s each on 16 vCPUs (AMD EPYC, Intel Xeon).", "RPBE single point on a slab in our DFT code, with a search for lower electronic states, 3 runs (150 to 178 atoms): 112 to 212 s each on 16 vCPUs (Intel Xeon).", "rev-vdW-DF2 single point on a slab in our DFT code, with a search for lower electronic states, 2 runs (150 atoms): 130 to 144 s each on 16 vCPUs (Intel Xeon).", "rev-vdW-DF2 force constants of an adsorbate by finite differences in our DFT code, 5 runs (178 atoms): 1,547 to 2,596 s each on 16 vCPUs (AMD EPYC, Intel Xeon)."]}